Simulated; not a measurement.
{"formula": "Ba2LaRuO6", "space_group": "R-3", "property": "electronic permittivity and Born charges", "method": {"name": "HSE06 perturbation theory, with the ions held, on the structure from r²SCAN, in its magnetic order and averaged over that order's domains", "program": "dft", "known_error": "In our tests of HSE06 on 15 magnetic insulators, beside four in which it gave no value or didn't finish, the electronic permittivity was typically 6% from the measured one, and no crystal's mean error was much over 10%, except in two compounds of Eu, whose values were 20 and 51% too high, but no tested crystal had a moment on a 4d or 5d metal."}, "notes": ["The indices and the reflectance, at normal incidence, hold well below the gap and above the vibrations, and the polarisability is by Clausius and Mossotti's relation. A single permittivity is a mean over directions, and the single index and the reflectance follow from the mean electronic permittivity. The principal indices are listed lowest first, and the birefringence is their spread.", "Tensors have x along a and y in the plane of a and b, and a Born tensor is that of the atom at its site's listed position, with a row for each direction of the field.", "The structure's stability wasn't tested in HSE06.", "The remaining notes are on the crystal's structure and ground state.", "A measured crystal that otherwise matches it is reported with a distortion to a lower symmetry, which the calculated one lacks.", "r²SCAN can choose the wrong magnetic order, or give one to a crystal that really has none."], "caution": "Some of these results are doubtful; see the notes after them.", "structure": {"cell": {"a": 6.085, "c": 14.678}, "sites": [["Ba", "6c", 0, 0, 0.2519], ["La", "3a", 0, 0, 0], ["Ru", "3b", 0, 0, 0.5], ["O", "18f", 0.0334, 0.4721, 0.2434]], "relaxed_in": "r²SCAN", "starting_structure": "a calculated one from the Materials Project"}, "values": {"electronic_permittivity": 4.99, "refractive_index": 2.23, "principal_refractive_indices": [2.23, 2.237, 2.237], "birefringence": 0.007, "reflectance_below_the_gap": 0.146, "electronic_polarisability_Å3_per_formula_unit": 21.4, "electronic_permittivity_tensor": [[5.0, 0, 0], [0, 5.0, 0], [0, 0, 4.97]], "born_charges_e": [{"site": "Ba", "mean": 2.71, "tensor": [[2.73, 0.06, 0], [-0.06, 2.73, 0], [0, 0, 2.66]]}, {"site": "La", "mean": 5.42, "tensor": [[5.51, -0.44, 0], [0.44, 5.51, 0], [0, 0, 5.24]]}, {"site": "Ru", "mean": 6.33, "tensor": [[6.31, 0.06, 0], [-0.06, 6.31, 0], [0, 0, 6.37]]}, {"site": "O", "mean": -2.86, "tensor": [[-3.24, -0.98, 1.28], [-1.07, -2.52, 0.91], [1.33, 0.91, -2.82]]}]}, "ground_state": {"method": "r²SCAN", "program": "dft", "energy_above_hull_meV_per_atom": 0, "magnetic_order": "antiferromagnetic"}, "notes_on_the_results": {"notes": ["Where the gap without exact exchange is narrow or closed, as it is here, HSE06's electronic permittivity can be far off.", "The remaining notes are on the crystal's structure and ground state.", "Without a U, the gap in r²SCAN of a compound with moments on an open d shell can be several times too narrow.", "The ground state leaves out spin–orbit coupling, which is strong on Ru, and can change or remove the moments, and with them the order and any gap."]}, "run_times": {"this_property": ["HSE06 single point (20 atoms, 24 k-points, spin-polarised): 63 s on 16 vCPUs (Intel Xeon).", "HSE06 DFPT permittivity and Born charges with their ground state (20 atoms, 24 k-points, further k-points of its own for the field's response, spin-polarised): 12 min on 32 vCPUs (Intel Xeon).", "Together these used 6.7 vCPU-hours."]}}